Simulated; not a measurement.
{"formula": "Pb5I2F8", "space_group": "R3m", "property": "spin–orbit splittings at the band edges", "method": {"name": "r²SCAN with spin–orbit coupling", "program": "dft", "known_error": "In our tests on 11 semiconductors with no atom heavier than tellurium, r²SCAN's split-off energies were typically 5% under the measured ones (in Carrier and Wei, arXiv:cond-mat/0403409), while its gaps are usually too narrow, and its spin splittings have had only one test against measurement (Sakano et al., arXiv:1205.3005)."}, "notes": ["The bands, and so the gap, were made self-consistent with spin–orbit coupling, with no atom moved.", "Coordinates of k are in the reciprocal axes of the conventional cell.", "The remaining notes are on the crystal's structure and ground state.", "Without spin–orbit coupling, the gap in r²SCAN+rVV10 of a halide of Tl or Pb is typically about 10% too narrow.", "With spin–orbit coupling a gap in r²SCAN+rVV10 is usually too narrow, so it needn't be nearer the real one than the gap without."], "caution": "The crystal's structure or ground state is in some doubt; see the notes after the results.", "values": {"r²SCAN_gap_without_the_coupling_eV": 3.23, "r²SCAN_gap_with_the_coupling_eV": 2.49, "valence_top_at": "Γ", "conduction_bottom_at": "near k = (0.36, 0, 0.78)", "valence_spin_splitting_meV": 0, "valence_spin_splitting_coefficient_α_eV_Å": "under 0.05", "conduction_spin_splitting_meV": 410}, "structure": {"cell": {"a": 4.266, "c": 56.711}, "sites": [["Pb", "3a", 0, 0, 0], ["Pb", "3a", 0, 0, 0.0868], ["Pb", "3a", 0, 0, 0.2721], ["Pb", "3a", 0, 0, 0.4694], ["Pb", "3a", 0, 0, 0.5562], ["I", "3a", 0, 0, 0.7072], ["I", "3a", 0, 0, 0.8431], ["F", "3a", 0, 0, 0.1287], ["F", "3a", 0, 0, 0.2283], ["F", "3a", 0, 0, 0.3233], ["F", "3a", 0, 0, 0.4242], ["F", "3a", 0, 0, 0.5985], ["F", "3a", 0, 0, 0.7753], ["F", "3a", 0, 0, 0.9096], ["F", "3a", 0, 0, 0.9601]], "relaxed_in": "r²SCAN+rVV10", "starting_structure": "a calculated one from the Materials Project"}, "ground_state": {"method": "r²SCAN+rVV10", "program": "dft", "energy_above_hull_meV_per_atom": 48, "magnetic_order": "none"}, "notes_on_the_results": {"notes": ["Without the coupling, neither edge is a threefold level that lies clear of the other bands, so no split-off energy is given.", "Spins at the valence edge: the band's two branches lie within 1 meV of each other. Near Γ they have no splitting that is linear in k, or one with a coefficient under 0.05 eV Å.", "Spins at the conduction edge: the band's two branches lie 410 meV apart. The edge is a valley away from the k-points at which time reversal makes them meet, so it has no linear coefficient. Of such points the band comes nearest to the edge at the zone-boundary point k = (0.5, 0, 0.5), 133 meV higher, near which its branches part by 2αk, with α of 0.97 eV Å along [2 1 0], 0.34 along [0 1 0], and next to nothing at right angles to both.", "The remaining notes are on the crystal's structure and ground state.", "The crystal's strongest bonds, judged by their lengths, formed layers before its relaxation, and now form a three-dimensional network."]}, "run_times": {"this_property": ["r²SCAN single point, 2 runs (15 atoms): 13 s (49 k-points) and 20 s (169 k-points) on 4 vCPUs (AMD EPYC).", "r²SCAN single point with band energies, 2 runs (15 atoms, 49 k-points): 18 s (bands at 19 k-points) and 26 s (bands at 29 k-points) on 4 vCPUs (AMD EPYC).", "r²SCAN+SOC single point with band energies (15 atoms, 49 k-points, with a search for the band edges over many further k-points): 19 min on 16 vCPUs (AMD EPYC).", "Together these used 5.2 vCPU-hours."]}}